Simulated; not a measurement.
{"what": "Modifying a surface, as before an etch: added O, on bare Ag(100)", "coverage": "12 O atoms in the cell, which is 9.0 per nm², or 3/4 for each (1×1) cell of the unreconstructed face", "series": "The coverage changes, through 1, 4, 8, 12, 16, 24 and 32 in the cell.", "method": "Plane-wave PAW DFT in our DFT code, with a smooth cutoff centred on 570 eV, a Γ-centred 3×3 mesh, a dipole correction, and Gaussian smearing of 0.2 eV, extrapolated to zero. Slabs and gases were relaxed in r²SCAN+rVV10. RPBE and rev-vdW-DF2 are single points on the r²SCAN+rVV10 structures and lattice, and of those only rev-vdW-DF2 has dispersion. The cell keeps the untreated lattice, so a modified layer can be strained. Energies have no zero-point, thermal or spin–orbit terms, and none is a barrier. Each slab's energy had a search for lower electronic states, spin-polarised ones included. Each gas is the lowest of a few shapes, in each functional's own lowest spin, which needn't be the measured ground state.", "starting_surface": "Ag₈₀, over 132.9 Å². The slab was cut from the bulk crystal, with 5 atomic layers. The lowest 2 are held at the bulk's places.", "search": "Basin hopping with short anneals, on the learned potentials PET-MAD-XS and PET-MAD-S (1.6), which have no spin, tried 17,357 structures, with the added atoms on the surface, in its bonds and beneath it. From the lowest, 400 more were tried on another learned potential. The lowest structures on like materials, at a lower coverage (repeated at other sites) and with other added elements were also tried here, first on a learned potential. The surface's own atoms could move, but none was added or lost. A structure didn't count if a molecule had come off, if two like added atoms had bonded, if one lay among the held atoms, or if it stood over 6 Å above the starting top. DFT calculated 20 of them and relaxed 7, with PET-MAD-S choosing the optimiser's steps. DFT ranked them without spin, apart from the few that had a search for lower states. The lowest in this cell needn't be the real surface's form, nor one that it can reach.", "known_errors": "This kind's check against measurements passed for structures, and missed for energies and levels. In r²SCAN+rVV10, 25 bond lengths of adatoms on metals, Si and Ge were off by a mean 1.3% (0.03 Å), and the commonest site was right in all 30 layers, though for I on Ni(100) the lowest structure was a rebuilt one, and not the measured overlayer. It overbound H, O, Cl and I on metals by a mean 12% of the bond to the free atom (0.41 eV in 14 cases, against a mark of 8%), and by 28% in the four with a halogen. On those 14, rev-vdW-DF2 erred by 12% and RPBE by 5%. They take the lowest calculated coverage, which can be below the measured one. In r²SCAN+rVV10, eight changes of a work function, ionisation energy or electron affinity were off by a mean 38% (0.51 eV, against a mark of 25%), and 11 of 12 measured signs were right. The largest error was 87% (2.6 eV), for O on diamond, where the search found a rebuilt layer that the real surface needn't have. Against nine measured enthalpies of reactions among main-group gases, the bare electronic energies were off by a mean 2% (0.16 eV) in r²SCAN+rVV10, 8% in RPBE, 5% in rev-vdW-DF2 and 2% in HSE06. Against four of tungsten's fluorides, which also lack spin–orbit coupling, r²SCAN+rVV10 overbound by a mean 7% (0.9 eV). Removal energies haven't been checked against measurements, and aren't etch rates. They can jump by several eV between coverages, with how well the hole heals. Of about 1,600 whose remaining atoms another calculation also reached, a fifth were over 10% lower with the rest in its lowest known form. RPBE's removal energies can be far below the others'. In one test each on Si, TiN and HfO₂, relaxing the slabs in RPBE at its own volume raised them by 1, 5 and 19% (up to 0.65 eV), which closed under a fifth of that difference. A second search, twice as hard and from another seed, ended over 0.05 eV a cell above or below the first in 3 of 78 plain overlayers, and in 33 of 76 rebuilt layers. Those 33 differed by a median 3% of the mean reaction energy (0.04 eV), and four by over 10%. On the same structures and one k-point, VASP differed from our DFT code by a mean 0.7% in both 173 reaction energies (0.01 eV) and 100 removal energies (0.03 eV). Lower structures can still have been missed. A rebuilt layer's shift of levels depends on the structure that its search ended in, which all the methods share. In 76 such layers a second search moved it by a mean 22% (0.24 eV) in r²SCAN+rVV10, and by up to 2 eV, with a change of sign. It moved 78 plain overlayers' shifts by a mean 4%, and seven of those by 0.05 to 0.5 eV.", "lowest_structure_in_r²SCAN+rVV10": "Back bonds broken in the cell: 44. Added atoms that lie beneath a neighbour: 8. Atoms other than H, N, O, S and halogens that lie over 1.2 Å from the starting places that they best match: 16 Ag (up to 2.0 Å). With so many moved, another matching of the atoms could give far fewer broken and new bonds. New bonds among the surface's own atoms: 8 Ag–Ag.", "reaction_energies_eV (negative is downhill)": [{"reaction": "1/2 O₂(g) → O(surface)", "mean_from_the_starting_surface": {"r²SCAN+rVV10": -0.71, "RPBE": -0.18, "rev-vdW-DF2": -0.59}, "methods_on_its_sign": "they agree", "mean_from_8_to_12_in_the_cell": {"r²SCAN+rVV10": -0.43, "RPBE": -0.23, "rev-vdW-DF2": -0.46}}, {"reaction": "O(g) → O(surface)", "mean_from_the_starting_surface": {"r²SCAN+rVV10": -3.54, "RPBE": -3.07, "rev-vdW-DF2": -3.67}, "methods_on_its_sign": "they agree"}, {"reaction": "H₂O(g) → O(surface) + H₂(g)", "mean_from_the_starting_surface": {"r²SCAN+rVV10": 1.78, "RPBE": 2.18, "rev-vdW-DF2": 1.84}, "methods_on_its_sign": "they agree"}], "taking_off_an_atom": {"about": "The energy to take one atom of the surface into the gas, alone or with ligands from within 5 Å. PET-MAD-S ranked up to 12 unlike atoms that have enough within that reach, mostly with only their own and the nearest others, and DFT relaxed what the easiest of those left behind. That had no further search, so each value is an upper bound on its reaction's energy in this cell. A lone atom was taken from a modified site. Bonds and moves are net changes, since a like atom can drop into the hole. Only these products were tried.", "from_this_surface": [{"leaves_as": "Ag(g)", "its_unpaired_electrons_in_r²SCAN+rVV10": 1, "energy_eV": {"r²SCAN+rVV10": 3.57, "RPBE": 2.17, "rev-vdW-DF2": 3.11}, "methods_on_the_sign": "they agree", "bonds_cut": {"Ag–Ag": 6, "Ag–O": 1}, "atoms_tried": 4, "largest_move_of_the_rest_Å": 0.27}, {"leaves_as": "AgO(g)", "its_unpaired_electrons_in_r²SCAN+rVV10": 1, "energy_eV": {"r²SCAN+rVV10": 5.34, "RPBE": 3.2, "rev-vdW-DF2": 4.75}, "methods_on_the_sign": "they agree", "bonds_cut": {"Ag–O": 5, "Ag–Ag": 9}, "net_bonds_gained_by_the_rest": {"Ag–Ag": 2}, "its_ligands": "It had 1 of its 1 ligand already.", "atoms_tried": 4, "largest_move_of_the_rest_Å": 1.11}], "from_the_starting_surface": [{"leaves_as": "Ag(g)", "its_unpaired_electrons_in_r²SCAN+rVV10": 1, "energy_eV": {"r²SCAN+rVV10": 3.69, "RPBE": 2.36, "rev-vdW-DF2": 3.23}, "methods_on_the_sign": "they agree", "bonds_cut": {"Ag–Ag": 8}, "atoms_tried": 1, "largest_move_of_the_rest_Å": 0.04}]}, "the_modified_layer": {"about": "All in r²SCAN+rVV10, as means over each group. For the surface's own atoms, two numbers are the values before and after the modification. Bonds are judged by distance. A back bond joins two of the starting surface's atoms, other than H and terminal groups, and counts as broken once it's 25% longer or another atom has gone into it. ICOHP (more negative for a stronger covalent bond, and not a bond energy) and the bond order ICOBI come from our DFT code's own, still provisional projection, and compare only between bonds of the same elements. Bader's charges are left out where their basins are in doubt. Löwdin's depend on the projection, and show only trends.", "added_atoms": [{"atoms": "8 O, bonded to 5 Ag, with at least one of those over 0.6 Å above it", "height_over_those_Å": 0.33, "Bader_charge_e": -1.01, "Löwdin_charge_e": -1.01, "O–Ag": {"length_Å": 2.258, "range_Å": [2.06, 2.5], "ICOHP_eV": -1.38, "ICOBI": 0.21}}, {"atoms": "4 O, bonded to 3 Ag", "height_over_those_Å": 1.09, "Bader_charge_e": -0.91, "Löwdin_charge_e": -0.9, "O–Ag": {"length_Å": 2.046, "ICOHP_eV": -2.59, "ICOBI": 0.42}}], "lowest_and_highest_added_atom_over_the_starting_top_Å": [-1.13, 1.87], "mean_distance_to_the_nearest_like_added_atom_Å": {"O": 3.47}, "the_surface's_atoms": [{"atoms": "12 Ag, bonded to 1 O of the added atoms", "rise_Å": 0.11, "Bader_charge_e": [0.01, 0.24], "change_of_Löwdin_charge_e": 0.21, "back_bonds_an_atom": {"before": 10.7, "kept": 8.3, "broken": 2.3, "new": {"Ag": 0.3}}, "kept_back_bonds": {"to": "Ag", "length_Å": [2.878, 2.877], "ICOHP_eV": [-0.61, -0.59], "ICOBI": [0.089, 0.088]}}, {"atoms": "20 Ag, bonded to 2 O of the added atoms", "rise_Å": 0.49, "Bader_charge_e": [0.0, 0.42], "change_of_Löwdin_charge_e": 0.39, "back_bonds_an_atom": {"before": 9.6, "kept": 6.6, "broken": 3.0, "new": {"Ag": 0.6}}, "kept_back_bonds": {"to": "Ag", "length_Å": [2.879, 2.945], "ICOHP_eV": [-0.65, -0.47], "ICOBI": [0.098, 0.07]}}], "broken_back_bonds_in_the_cell": 44}, "levels_eV": {"work_function_before_and_after": {"r²SCAN+rVV10": [4.28, 5.41], "RPBE": [4.05, 5.12], "rev-vdW-DF2": [4.53, 5.58]}, "its_change": {"r²SCAN+rVV10": 1.13, "RPBE": 1.07, "rev-vdW-DF2": 1.05}}, "other_structures": {"others_that_r²SCAN+rVV10_relaxed_to_within_0.01_to_0.2_eV_a_cell": 1, "some_with_other_sites_or_bonds (which needn't be the next lowest)": [{"r²SCAN+rVV10_energy_above_this_one_eV_a_cell": 0.3, "added_atoms": "8 O bonded to 6 Ag, with at least one of those over 0.6 Å above it; 4 O bonded to 4 Ag. Broken bonds of the surface's own: 32."}, {"r²SCAN+rVV10_energy_above_this_one_eV_a_cell": 1.66, "added_atoms": "8 O bonded to 5 Ag; 4 O bonded to 4 Ag. Broken bonds of the surface's own: 0."}]}, "structure": {"about": "Relaxed in r²SCAN+rVV10, in Cartesian Å, and without its 32 deepest atoms.", "cell": [[11.53, 0.0, 0.0], [0.0, 11.53, 0.0], [0.0, 0.0, 28.0]], "added": ["O 4.32 10.21 12.00", "O 10.09 4.45 12.00", "O 4.32 4.45 12.00", "O 10.09 10.21 12.00", "O 7.21 2.18 10.09", "O 7.21 7.94 10.09", "O 1.44 7.94 10.09", "O 1.44 2.18 10.09", "O 10.09 7.22 9.00", "O 10.09 1.45 9.00", "O 4.32 1.45 9.00", "O 4.32 7.22 9.00"], "others": ["Ag 5.78 9.12 11.06", "Ag 2.86 9.12 11.06", "Ag 5.78 3.35 11.06", "Ag 8.63 3.35 11.06", "Ag 0.02 3.35 11.06", "Ag 0.02 9.12 11.06", "Ag 2.87 3.35 11.06", "Ag 8.63 9.12 11.06", "Ag 4.32 0.17 10.62", "Ag 10.09 5.94 10.62", "Ag 10.09 0.17 10.62", "Ag 4.32 5.94 10.62", "Ag 1.44 0.02 10.57", "Ag 7.21 0.02 10.57", "Ag 1.44 5.78 10.57", "Ag 7.21 5.78 10.57", "Ag 2.84 8.72 8.17", "Ag 5.81 2.95 8.17", "Ag 5.81 8.72 8.17", "Ag 8.60 2.95 8.17", "Ag 2.84 2.95 8.17", "Ag 8.60 8.72 8.17", "Ag 0.05 2.95 8.17", "Ag 0.05 8.72 8.17", "Ag 0.04 11.50 8.07", "Ag 0.04 5.73 8.07", "Ag 5.81 11.50 8.07", "Ag 5.80 5.73 8.07", "Ag 8.61 5.73 8.07", "Ag 8.61 11.50 8.07", "Ag 2.84 5.73 8.07", "Ag 2.84 11.50 8.07", "Ag 7.21 4.32 6.10", "Ag 7.21 10.09 6.10", "Ag 1.44 4.32 6.10", "Ag 1.44 10.09 6.10", "Ag 4.32 10.06 6.09", "Ag 4.32 4.30 6.09", "Ag 10.09 4.30 6.09", "Ag 10.09 10.06 6.09", "Ag 7.21 1.46 6.07", "Ag 1.44 7.23 6.07", "Ag 7.21 7.23 6.07", "Ag 1.44 1.46 6.07", "Ag 4.32 7.21 6.05", "Ag 4.32 1.45 6.05", "Ag 10.09 7.21 6.05", "Ag 10.09 1.45 6.05"]}, "run_times": ["r²SCAN+rVV10 relaxation of the starting surface in our DFT code, with other functionals' single points (80 atoms): 1,541 s on 16 vCPUs (AMD EPYC).", "r²SCAN+rVV10 relaxations of a gas in our DFT code, with other functionals' single points, 6 runs (1 to 3 atoms): 29 to 800 s each on 8 vCPUs (AMD EPYC, Intel Xeon).", "relaxations with the treatment undone, on the learned potential PET-MAD-S (1.6): 25 s on 32 vCPUs (AMD EPYC 9755).", "r²SCAN+rVV10 relaxations of the surfaces that products leave behind, in our DFT code, with other functionals' single points, 2 runs (79 to 90 atoms): 731 to 3,956 s each on 32 vCPUs (AMD EPYC, Intel Xeon 6975P-C).", "basin hopping on the learned potentials PET-MAD-XS and PET-MAD-S (1.6), 2 runs (92 atoms): 1,700 s each on 16 vCPUs (AMD EPYC).", "random changes to structures, with no calculation, 2 runs: 8 to 9 s each on 4 vCPUs (AMD EPYC).", "relaxations with a learned potential, and not DFT, 5 runs (92 atoms): 1 to 17 s each on one shared H100.", "r²SCAN+rVV10 relaxations of a coverage's candidates in our DFT code, with other functionals' single points (92 atoms): 3,914 s on 32 vCPUs (AMD EPYC)."]}